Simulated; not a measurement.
{"formula": "Ca8As5I", "space_group": "I-4", "property": "refractive index and optical absorption", "method": {"name": "r²SCAN+rVV10 by independent particles, moved to HSE06's gap, without excitons, local fields, phonons or spin–orbit coupling", "program": "dft", "known_error": "In our tests on 54 crystals with direct gaps over 1.2 eV, it missed the refractive index measured below the gap by 3% on average, while Abbe numbers were about a quarter too high, and absorption near the edge was often only half the measured."}, "notes": ["If p, d or f levels of I form a band edge, spin–orbit coupling mixes them, which can brighten a weak or forbidden transition, though not one that parity forbids.", "The onsets share the error of HSE06's gap. In our tests on 150 semiconductors to which it gave 1 to 4 eV, HSE06 missed the measured gap by 0.3 eV on average, and was up to about 1 eV too narrow in ionic ones.", "The remaining notes are on the crystal's structure and ground state.", "The gap in r²SCAN+rVV10 is typically 20 to 30% too narrow, by our tests."], "caution": "Some of these results are doubtful; see the notes after them.", "values": {"refractive_index_at_long_wavelengths": 2.8, "electronic_permittivity": 7.84, "refractive_index_at_589_nm": 3.27, "refractive_index_at_589_nm_by_polarisation": {"across c": 3.25, "along c": 3.29}, "birefringence_at_long_wavelengths": 0.019, "birefringence_at_589_nm": 0.039, "abbe_number": null, "onset_of_direct_absorption_at_1_per_μm_eV": 2.43, "onset_above_band_gap_eV": 0.21, "onset_of_direct_absorption_at_10_per_μm_eV": 2.66, "direct_absorption_at_589_nm_per_μm": 0, "efficiency_of_an_ideal_solar_cell_0.5_μm_thick_by_direct_absorption_percent": 12.7}, "structure": {"cell": {"a": 9.034, "c": 8.933}, "sites": [["Ca", "8g", 0.0697, 0.3086, 0.9298], ["Ca", "8g", 0.0771, 0.1615, 0.3079], ["As", "2a", 0, 0, 0], ["As", "8g", 0.1342, 0.2479, 0.6191], ["I", "2c", 0, 0.5, 0.25]], "relaxed_in": "r²SCAN+rVV10", "starting_structure": "a calculated one from the Alexandria database"}, "ground_state": {"method": "r²SCAN+rVV10", "program": "dft", "energy_above_hull_meV_per_atom": 2, "magnetic_order": "none"}, "notes_on_the_results": {"notes": ["Every transition is moved up by 0.42 eV, which makes the least direct gap 2.38 eV, as in HSE06. The band gap in HSE06 is 2.22 eV, and without phonons nothing is absorbed between the two.", "The transition across r²SCAN+rVV10's least direct gap, at Γ, is weak: its Kane energy 2|p|²/m is 0.66 eV, as a mean over polarisations (1.0 across c and 0.00 along c). That is summed over the 2 transitions within about 0.03 eV of the lowest. The first transition at that point whose mean Kane energy is 1 eV or more lies 0.08 eV higher.", "The polarisations' onsets lie close together: their spread, from where one reaches 1 per μm to where all do, is 0.04 eV.", "Up to 9 eV, the mean ε₂, smoothed by 0.1 eV, has peaks of 13 at 3.3 eV and 3.2 at 8.6 eV.", "The mean index rises by 0.7269 from 656 to 486 nm, for an Abbe number of 3.1, which doesn't count, since the crystal absorbs at or near those wavelengths.", "Sunlight (AM1.5G) offers 10.3 mA/cm² above the band gap of 2.22 eV, of which a film 500 nm thick on a mirror, with no reflection at its front, absorbs 7.2 by direct transitions. With only the radiative loss of a perfect absorber with that gap, a film's efficiency would be 12.7%.", "Spin–orbit coupling, which is left out, narrows the least direct gap by 0.10 eV, and may move the onsets by as much."]}, "run_times": {"this_property": ["HSE06 single point with band energies (14 atoms, 3×3×3 k-mesh, bands at 6 k-points): 52 s on 16 vCPUs (Intel Xeon).", "r²SCAN+rVV10 single point with independent-particle optics (14 atoms, 45 k-points, 192 bands, k·p interpolation between the k-points): 70 s on 4 vCPUs (AMD EPYC).", "r²SCAN+rVV10 single point with independent-particle optics (14 atoms, 45 k-points, 1 k-point for the optics, 66 empty bands): 33 s on 4 vCPUs (AMD EPYC).", "Together these used 21 vCPU-minutes."]}}